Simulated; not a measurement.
{"formula": "CaZn3O4", "space_group": "Cm", "property": "point defect", "of": {"defect": "Zn on Ca's site"}, "method": {"name": "DD-RSH-CAM supercell at one k-point, with the atoms held where r²SCAN left them after a search in PBEsol, and corrected for its size", "program": "VASP 6.6.1, with our DFT code for the band gap and the permittivities, and pydefect 0.10.1 for the correction"}, "notes": ["Charges from +2 to −2 were calculated, in a supercell of 72 atoms whose images lie 10.1 Å apart. There, at one mean-value k-point, away from Γ, VASP relaxed 17 defect structures with PBEsol, and then, with r²SCAN, the best at each charge that the defect held. A relaxation stops, often at its first step in the second functional, once it is predicted to gain under 4 meV more in the first or 8 meV in the second, and that gain is counted. One that runs out of steps may have up to 50 meV left. The size correction (after Kumagai and Oba) uses a static permittivity of 8.8 to 9.5 by axis.", "An electron that might trap itself beside it wasn't sought. This Zn has no valence electron left to give once the defect's charge is 0, so at +2 the further holes are on the host's atoms. Only the nearest neighbours are listed, so longer bonds may be left out.", "In our tests on nine oxides of Zn, Cd or main-group metals, DD-RSH-CAM's gap was always wider than the measured one, by 0.7 eV on average. So this gap may be too wide, and levels may lie nearer one edge or both than is given.", "The remaining notes are on the crystal's structure and ground state.", "The gap of an oxide of Zn, Cd, In or tetravalent Sn in r²SCAN is often half the real one."], "caution": "Some of these results are doubtful; see the notes after them.", "structure": {"cell": {"a": 12.103, "b": 3.374, "c": 5.784, "beta": 117.89}, "sites": [["Ca", "2a", 0, 0, 0], ["Zn", "2a", 0.2402, 0, 0.8913], ["Zn", "2a", 0.5006, 0, 0.4877], ["Zn", "2a", 0.7557, 0, 0.4133], ["O", "2a", 0.0552, 0, 0.6887], ["O", "2a", 0.3087, 0, 0.2922], ["O", "2a", 0.5742, 0, 0.2545], ["O", "2a", 0.7935, 0, 0.7895]], "relaxed_in": "r²SCAN", "starting_structure": "a calculated one from the Alexandria database"}, "values": {"host_band_gap_eV": 4.51, "stable_charges": null, "transition_levels": [{"charges": "+2/+1", "above_valence_band_eV": null, "below_conduction_band_eV": null}, {"charges": "+1/0", "above_valence_band_eV": null, "below_conduction_band_eV": null}]}, "ground_state": {"method": "r²SCAN", "program": "our DFT code", "energy_above_hull_meV_per_atom": 100, "magnetic_order": "none"}, "notes_on_the_results": {"notes": ["VASP then ran DD-RSH-CAM on three of the defect's structures and on the perfect cell, with the atoms held. Those are the states that were stable in r²SCAN or might become so, and the hybrid hasn't tested any other charge. The valence-band top is the perfect cell's highest level, moved by r²SCAN's step from its k-point to the true top, and the gap of 4.5 eV is DD-RSH-CAM's by our DFT code. DD-RSH-CAM's share of exact exchange falls from 100% at short range to 25% at long range, which is the inverse of the crystal's electronic permittivity, and is half way between at 0.3 Å.", "The study in r²SCAN has these doubts. A hole traps itself beside it by 0.34 eV, and in the perfect crystal by 0.20 eV, so the defect hardly binds it, and the energy and levels at a charge of +1 aren't counted. The hybrid ran only on its structures, so a level beside a charge of +1 isn't settled here either.", "As the Fermi level rises through the gap, the defect's charge seems to go from +2 to +1, then 0. (+2/+1) isn't settled, and came out 0.66 eV above the valence-band top and 3.86 eV below the conduction-band bottom. (+1/0) isn't settled, and came out 0.77 eV above the valence-band top and 3.75 eV below the conduction-band bottom. No negative state was found to be stable in the gap.", "Counting from the valence-band top, the study from r²SCAN's energies, in HSE06's gap of 3.0 eV, has (+1/0) at 0.34 eV. That puts (+1/0) 2.68 eV below HSE06's conduction-band bottom. That study's energy at a charge of +1 isn't plain r²SCAN's, whose self-interaction tends to spread a carrier. The trapped hole's energy is taken from its orbital, as calculated in the same structure without that carrier. Not all of that study's levels are settled.", "At a charge of 0, it has 4 O at 1.93 to 1.99 Å, where Ca had 4 O at 2.14 to 2.21 Å. At a charge of +1, with one unpaired electron and 91% of the atoms' spin on two O, it has 4 O at 1.91 to 1.96 Å, where Ca had 4 O at 2.14 to 2.21 Å. At a charge of +2, it has 4 O at 1.85 to 2.09 Å, where Ca had 4 O at 2.14 to 2.21 Å, and lies 0.6 Å off the site, and 2 O atoms have moved 0.9 Å towards the defect's site, and two O have formed a bond of 1.55 Å.", "At a charge of +2, DD-RSH-CAM leaves a force of 1.4 eV/Å, net of any in the perfect cell, on an atom, so that state might gain up to some tenths of an eV by relaxing. With self-interaction taken out, the study in r²SCAN traps a hole 0.34 eV from the valence-band top, at a charge of +1. Methods can differ by half an eV or more on such a carrier, even on one structure.", "The remaining notes are on the crystal's structure and ground state.", "Learned potentials relaxed some other structures of this formula and put them higher, and DFT didn't calculate them, so one may still be lower."], "on_the_method": {"known_error": "This sort of defect wasn't checked systematically, but donors' levels deeper than 0.1 eV were 0.4 eV from measured ones on average, and anion vacancies' 0.2 eV."}}, "run_times": {"this_property": ["Our DFT code, r²SCAN DFPT permittivity and Born charges with their ground state (8 atoms, 135 k-points, further k-points of its own for the field's response): 22 s on 16 vCPUs (AMD EPYC).", "Our DFT code, RPA@r²SCAN dielectric matrix at one q-point with its ground state (8 atoms, 6 k-points, 937 empty bands, 150 eV screening cutoff): 16 s on 16 vCPUs (AMD EPYC).", "Our DFT code, DD-RSH-CAM single point (8 atoms, 108 k-points): 52 s on 16 vCPUs (AMD EPYC).", "Our DFT code, DD-RSH-CAM's screened stand-in single point with band energies (8 atoms, 108 k-points, bands at 1 k-point): 54 s on 16 vCPUs (AMD EPYC).", "Our DFT code, r²SCAN single point (8 atoms, 96 k-points): 8 s on 4 vCPUs (AMD EPYC).", "Our DFT code, HSE06 single point with band energies (8 atoms, 108 k-points, bands at 1 k-point): 39 s on 16 vCPUs (AMD EPYC).", "Our DFT code, r²SCAN single point with band energies (8 atoms, 225 k-points, bands at 4 k-points): 11 s on 4 vCPUs (AMD EPYC).", "Our DFT code, r²SCAN DFPT Γ-point phonons, permittivity and Born charges with their ground state (8 atoms, 135 k-points, further k-points of its own for the field's response): 37 s on 16 vCPUs (AMD EPYC).", "pydefect, finite-size charge corrections, 22 runs: 2 to 4 s each on 4 vCPUs (Intel Xeon), summing to 50 s.", "Its runs, timed or not, include those on the perfect crystal, and the semilocal search for the defect's structures."]}}